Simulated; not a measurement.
{"formula": "MnNbSe4", "space_group": "P2/m", "property": "magnetic moments under pressure", "method": {"name": "r²SCAN+rVV10, from cells of slightly less and more volume with the shape and atoms relaxed, at 0 K", "program": "dft", "known_error": "In our tests of r²SCAN on three strongly magnetic metals, the net moment's fall with pressure was within 12% of the measured one in two of them, but three times too small in YFe₂, and in 29 crystals whose d ln m/d ln V was 1 or more, another meta-GGA found no magnetic order in half, and typically differed by a factor of two in the rest."}, "notes": ["Its molecules, chains or layers are only weakly bound to one another, so the modulus, and any slope per GPa, is rough.", "The remaining notes are on the crystal's structure and ground state.", "Without a U, r²SCAN+rVV10 can turn an insulating sulfide or selenide with moments into a metal, as r²SCAN did GaV₄S₈ in our tests, though most such metals had no gap in HSE06 either.", "r²SCAN+rVV10 can give a metal moments that are too large, or that the real one lacks, and can choose the wrong order."], "values": {"log_moment_slope_with_log_volume": 0.65, "hydrostatic_bulk_modulus_GPa": 30.8}, "structure": {"cell": {"a": 6.24, "b": 3.568, "c": 6.025, "beta": 90.11}, "sites": [["Mn", "1a", 0, 0, 0], ["Nb", "1e", 0.5, 0.5, 0], ["Se", "2m", 0.3264, 0, 0.7426], ["Se", "2n", 0.1639, 0.5, 0.2448]], "relaxed_in": "r²SCAN+rVV10", "starting_structure": "a calculated one from the Alexandria database"}, "ground_state": {"method": "r²SCAN+rVV10", "program": "dft", "energy_above_hull_meV_per_atom": 58, "magnetic_order": "ferromagnetic"}, "notes_on_the_results": {"notes": ["With 2% less and more volume (steps of 0.02 in ln V), and the shape and atoms relaxed, in the same magnetic order, the pressure changes by +0.68 and −0.55 GPa, which is a bulk modulus of 30.8 GPa. Each 1% of volume changes a by 0.18%, b by 0.16% and c by 0.66%, and the angles too.", "The integral of the spin density's size, which is 0.83 μB per atom, changes by −1.28% when squeezed and by +1.31% when stretched, so d ln m/d ln V is 0.65. The net moment changes by −0.027 and +0.027 μB per formula unit."]}, "run_times": {"this_property": ["r²SCAN+rVV10 relaxation in a fixed cell, 9 runs (6 atoms, 660 k-points, spin-polarised): from 31 s (3 steps) to 68 s (5 steps) on 16 vCPUs (Intel Xeon), summing to 6.8 min."]}}